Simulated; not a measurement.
{"material": "amorphous C₄₃Si₃₆H₂₁ at 2.476 g/cm³", "nominal_atomic_percent": {"C": 43.0, "H": 21.0, "Si": 36.0}, "how_its_cells_were_made": "Learned potentials (NEPs) cooled 6 melts of about 114 atoms (starting temperature 3400 to 4000 K) at 8.5 to 120 K/ps, at the stated density. Of several coolings of each, the amorphous one of lowest energy was annealed by the learned potential PET-MAD. The amorphous ones were 6 from the NEP fitted to PBEsol. VASP, in r²SCAN+rVV10 without spin, then relaxed each glass's atoms at 0 K. Springs hindered gas molecules from forming while it was hot. The density is an input. So fast a quench leaves far more dangling bonds than a real film has, and the composition may really crystallise or unmix.", "cell": "Number 2 of 6. One cell's values scatter about the glass's.", "atoms_in_the_cell": {"C": 49, "H": 24, "Si": 41}, "structure": {"method": "A learned potential's quench, last relaxed in r²SCAN+rVV10 by our DFT code.", "cubic_cell_side_angstrom": 10.577, "positions_angstrom": {"C": [[3.9, 5.07, 0.87], [5.74, 7.69, 8.2], [7.06, 4.34, 0.42], [6.01, 7.19, 0.63], [9.66, 3.79, 2.12], [1.87, 2.89, 9.26], [5.08, 4.79, 8.86], [1.41, 3.94, 4.09], [7.1, 3.14, 3.2], [9.46, 9.82, 3.48], [3.49, 5.13, 8.56], [5.11, 2.07, 1.07], [8.79, 7.82, 7.13], [0.69, 7.23, 5.31], [6.87, 2.36, 8.68], [8.41, 7.9, 5.65], [5.19, 9.96, 5.83], [0.05, 9.95, 6.15], [7.01, 7.49, 3.15], [8.78, 6.66, 10.0], [0.97, 5.62, 10.54], [4.68, 4.56, 3.73], [8.32, 9.17, 1.05], [9.32, 2.2, 5.21], [7.91, 5.07, 7.96], [9.61, 2.61, 6.75], [2.47, 10.43, 10.15], [5.55, 9.82, 2.71], [0.23, 0.91, 0.92], [4.28, 1.86, 4.04], [8.0, 6.41, 2.57], [7.9, 1.42, 0.7], [3.3, 7.76, 10.19], [5.76, 10.03, 10.2], [9.55, 3.27, 9.7], [8.61, 0.01, 8.64], [8.97, 4.83, 5.06], [0.64, 8.26, 1.22], [0.71, 5.09, 7.57], [1.52, 0.78, 3.95], [6.17, 3.76, 5.98], [2.8, 8.48, 7.21], [2.48, 10.16, 4.41], [2.93, 10.31, 0.99], [3.03, 2.94, 6.25], [1.76, 4.79, 2.89], [4.65, 6.58, 5.92], [3.57, 7.41, 2.63], [0.56, 8.24, 8.69]], "H": [[1.58, 4.52, 5.01], [7.6, 8.61, 5.5], [2.36, 2.33, 1.8], [0.08, 2.37, 7.0], [7.76, 10.43, 7.93], [2.18, 9.26, 3.86], [2.76, 3.08, 9.85], [3.65, 6.35, 5.52], [3.42, 2.05, 6.78], [2.38, 0.53, 6.97], [6.28, 10.02, 5.76], [5.36, 0.04, 9.35], [4.92, 0.14, 6.59], [0.43, 0.69, 8.63], [7.69, 2.28, 2.88], [9.56, 7.04, 7.21], [1.64, 7.4, 4.79], [3.33, 7.78, 3.62], [4.15, 2.37, 0.63], [3.62, 4.02, 0.73], [6.26, 1.55, 8.27], [0.33, 6.26, 4.98], [0.39, 7.57, 2.04], [7.6, 1.12, 1.71]], "Si": [[9.49, 4.56, 6.86], [2.32, 3.94, 7.66], [10.0, 8.61, 4.96], [2.41, 2.36, 4.5], [6.62, 2.56, 0.02], [4.57, 3.27, 5.22], [0.55, 4.23, 9.36], [10.22, 0.56, 4.71], [4.68, 8.35, 6.68], [5.56, 5.38, 0.11], [9.82, 9.33, 7.79], [2.6, 8.39, 1.25], [7.66, 6.94, 8.29], [0.01, 7.25, 10.21], [5.21, 8.23, 9.92], [7.71, 3.32, 4.96], [6.41, 3.95, 7.82], [7.58, 9.31, 2.81], [5.83, 5.47, 4.95], [5.38, 7.88, 2.33], [4.42, 10.55, 4.19], [1.22, 7.1, 7.2], [7.86, 4.53, 2.12], [7.68, 10.36, 10.35], [7.88, 7.34, 0.9], [8.38, 4.8, 9.75], [10.09, 3.67, 4.06], [5.28, 2.89, 2.84], [1.22, 1.17, 9.78], [4.74, 6.19, 7.74], [2.35, 8.85, 9.03], [7.97, 6.39, 4.53], [1.95, 9.89, 6.22], [0.57, 4.88, 1.64], [2.85, 5.93, 10.17], [1.77, 0.98, 2.01], [4.92, 0.15, 1.16], [8.72, 1.97, 8.38], [3.46, 5.48, 2.63], [9.54, 2.32, 0.81], [10.05, 9.73, 1.61]]}}, "density": {"method": "It's an input.", "g_per_cm3": 2.48}, "pressure": {"method": "The static pressure at that density, in r²SCAN+rVV10 by our DFT code.", "known_error": "It was within 1.5 GPa of VASP's in 19 films. It depends on the quench, and isn't a prediction of a deposited film's stress.", "gpa": -6.4}, "thermal_conductivity": {"method": "Calculated by the harmonic theory of Allen and Feldman, in r²SCAN+rVV10 without spin, by our plane-wave PAW DFT code. That relaxed the cell's atoms again at its volume, to 0.003 eV/Å, and found its force constants by perturbation theory, at 500 eV and the k-point (¼, ¼, ¼). They were interpolated to 4×4×4 wavevectors. The long-ranged forces of the Born charges are left out in this cell, where the filled and empty levels at that k-point, which may be a defect's, lie within 0.5 eV, and the levels there are smeared by 0.05 eV. A mode's diffusivity sums its couplings to the others by the heat flux, and we gave that sum's delta function a Gaussian's standard deviation of 1.8 meV, which is four spacings of the lower half of the modes. The modes have Bose–Einstein statistics, and the structure is frozen at every temperature. Anharmonicity, the long free paths of sound waves, any electrons' heat and a film's interfaces are left out.", "known_error": "It failed its check, and can read far too low. For 17 films of silicon nitride, silicon and carbon at room temperature, it gave a median 0.7 of the measured value, and 0.4 to 1.0 for eight in ten. It told them apart no better than one constant does. Hydrogenated silicon came out at a third of the measured value, and a bulk diamond-like carbon at under a tenth. Three carbon films read 0.8 to 1.5 at room temperature, and 0.4 to 0.9 at 100 K.", "cautions": ["Some of these results are doubtful; see the notes after them."], "at_300_k_w_per_m_k": 1.18, "along_x_y_and_z_at_300_k_w_per_m_k": [1.24, 1.11, 1.19], "by_temperature_w_per_m_k": {"100 K": 0.497, "150 K": 0.769, "200 K": 0.958, "250 K": 1.09, "300 K": 1.18, "400 K": 1.29, "500 K": 1.36, "600 K": 1.39}, "notes_on_the_results": {"cautions": ["In this cell, halving or doubling the Gaussian changes the value at 300 K by 13%.", "In this cell, halving or doubling the Gaussian changes the value at 100 K by 27%."]}}, "run_times": ["r²SCAN+rVV10 relaxation, perturbation theory and Allen–Feldman sums in our DFT code (114 atoms): 512 s on 16 vCPUs (AMD EPYC)."]}